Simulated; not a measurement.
{"formula": "KAgIBr6", "space_group": "P1", "property": "band gap", "method": {"name": "HSE06, without phonons or spin–orbit coupling, but for the values that name the coupling", "program": "dft", "known_error": "We have no test on such magnets, and in our tests on 44 magnetic insulators of 3d metals HSE06 missed the measured gap by 0.7 eV on average."}, "notes": ["Whether the gap is direct is judged in the zone of the magnetic cell, which is twice as large as the crystal's primitive cell and folds its bands.", "That is with the moments along c, and is only an estimate, since a magnet's band edges may be other states in the two methods.", "The remaining notes are on the crystal's structure and ground state.", "r²SCAN+rVV10 can choose the wrong magnetic order, or give one to a crystal that really has none."], "caution": "The crystal's structure or ground state is in some doubt; see the notes after the results.", "structure": {"cell": {"a": 4.287, "b": 6.178, "c": 11.214, "alpha": 81.33, "beta": 86.14, "gamma": 82.12}, "sites": [["K", "1a", 0, 0, 0], ["Ag", "1a", 0.5079, 0.6814, 0.3209], ["I", "1a", 0.3026, 0.4189, 0.6615], ["Br", "1a", 0.0158, 0.5203, 0.8728], ["Br", "1a", 0.1025, 0.796, 0.5081], ["Br", "1a", 0.4427, 0.068, 0.2037], ["Br", "1a", 0.5426, 1.0208, 0.7725], ["Br", "1a", 0.6087, 0.2959, 0.4596], ["Br", "1a", 0.9878, 0.5423, 0.1901]], "relaxed_in": "r²SCAN+rVV10", "starting_structure": "a calculated one from the Alexandria database"}, "values": {"band_gap_eV": 1.03, "gap_type": "indirect", "least_direct_gap_eV": 1.06, "band_gap_with_spin_orbit_eV": 1.0, "sizes_of_the_largest_moments_within_atomic_spheres_μB": {"Ag": 0.25, "Br": 0.15}}, "ground_state": {"method": "r²SCAN+rVV10", "program": "dft", "energy_above_hull_meV_per_atom": 45, "band_gap_eV": 0.26, "band_gap_with_spin_orbit_eV": 0.24, "magnetic_order": "antiferromagnetic"}, "notes_on_the_results": {"notes": ["The gap with spin–orbit coupling is HSE06's, less the 0.03 eV that the coupling takes from the gap in r²SCAN+rVV10 on this structure.", "The coupling changes the ground state's gap by at most a third, and on average narrows its direct gaps by under a third of the least one, so the bands are taken not to be inverted by it.", "The remaining notes are on the crystal's structure and ground state.", "The crystal's relaxation moved far from the starting structure."]}, "run_times": {"this_property": ["HSE06 single point with band energies, 2 runs (18 atoms, 18 k-points, spin-polarised): 91 s (bands at 7 k-points) and 3.1 min (bands at 11 k-points) on 32 vCPUs (Intel Xeon)."]}}